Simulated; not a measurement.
{"formula": "YIr2", "space_group": "Fd-3m", "property": "relaxed structure and ground state", "method": {"name": "SCAN", "program": "VASP 6.6.1", "in_general": "The crystal is relaxed with density functional theory in VASP, a plane-wave PAW code, using SCAN, a meta-GGA functional, with spin. DFT starts from a learned potential's guess (PET-MAD or PET-OMat) where that lies near the starting structure, and from the starting structure too where the guess goes far. A few collinear magnetic orders are tried wherever a moment survives, and the relaxation keeps the starting symmetry unless such an order lowers it. All this is at 0 K, for perfectly ordered crystals, without zero-point energy, spin–orbit coupling, a Hubbard U or long-range dispersion forces. VASP gives the energies, forces and stresses, and our own optimiser moves the atoms and the cell, with the stress corrected for the finite cutoff."}, "structure": {"origin_choice": 2, "cell": {"a": 7.484}, "sites": [["Y", "8a", 0.125, 0.125, 0.125], ["Ir", "16d", 0.5, 0.5, 0.5]], "relaxed_in": "SCAN", "starting_structure": "a measured one from the Crystallography Open Database", "before_relaxation": {"space_group": "Fd-3m", "origin_choice": 2, "cell": {"a": 7.5}, "sites": [["Y", "8a", 0.125, 0.125, 0.125], ["Ir", "16d", 0.5, 0.5, 0.5]]}}, "values": {"volume_Å3_per_atom": 17.47, "density_g_per_cm3": 15.0, "formation_energy_eV_per_atom": -0.96, "band_gap_eV": 0.0, "magnetic_order": "none"}, "measured": ["Measured at an unlisted temperature: a = 7.500 Å (Compton and Matthias, Acta Crystallographica 12, 651, 1959; COD 2310885). The relaxed volume is 0.6% smaller."], "notes_on_the_results": {"notes": ["Relaxed YIr₂: space group Fd-3m, 6 atoms in the primitive cell, 17.47 Å³ per atom, 15.00 g/cm³", "Neighbours: Y has 12 Ir at 3.10 Å and 4 Y at 3.24 Å. Ir has 6 Ir at 2.65 Å and 6 Y at 3.10 Å [icosahedron].", "Formation energy: −0.960 eV per atom, from hcp Y (space group P6_3/mmc, ferromagnetic in SCAN, unlike the real metal) and fcc Ir (space group Fm-3m).", "Magnetism: no moments. No lower state came from starting with parallel spins.", "Band gap (SCAN): none, so it is a metal. The density of states at the Fermi level, averaged over about 0.1 eV, is 0.57 per eV per atom."]}, "run_times": {"this_calculation": ["VASP, SCAN single point, 4 runs (6 atoms): from 49 s (6×6×6 k-mesh, light settings) to 2.6 min (6×6×6 k-mesh, spin-polarised, light settings) on 4 vCPUs (Intel Xeon), summing to 6.1 min.", "The learned potential PET-OMat, finite-difference Hessian to precondition DFT's relaxation (6 atoms): 12 s on 4 vCPUs (AMD EPYC).", "VASP, SCAN relaxation (6 atoms, 6×6×6 k-mesh, 3 steps): 3.8 min on 4 vCPUs (Intel Xeon).", "VASP, SCAN single point with band energies (6 atoms, 432 k-points, bands at 45 k-points): 4.3 min on 4 vCPUs (Intel Xeon).", "Together these used 57 vCPU-minutes."]}}